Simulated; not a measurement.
{"material": "amorphous SiO₂/largely crystalline HfO₂ with an oxide layer of 75% V and 25% Dy", "family": "dipole layers between amorphous silica and largely crystalline hafnia", "design": {"dopant": "V", "codopant": "Dy", "share": 25}, "added_cations_1e14_per_cm2": {"Dy": 1.81, "V": 5.44}, "method": "Learned potentials made this structure. NEP89 quenched the two films, and PET-MAD relaxed them, and then, with every mass set to 25 u, melted the middle of the stack at 5000 K, held it at 3200 K for 4.5 ps, cooled it to 1400 K in 9 ps and then to 100 K, and relaxed it. r²SCAN in our DFT code at 500 eV (PAW, Γ point, dipole correction) then relaxed it for up to 12 steps, towards 0.12 eV/Å. Atoms tagged 0 stayed where the potentials put them, and those tagged 2 moved as one body. The undoped stacks' and crystalline oxides' values were calculated beforehand in our DFT code, with the same PAW files. A threshold shift is the vacuum step of a blank, which is the same stack with a layer of HfO₂, less this stack's. The learned potential is poor for open 4f shells, so it melted Y in place of Dy, and only the DFT relaxation tells the two apart. There Dy is trivalent, with its 4f electrons held in the core, so their levels are left out of the gap.", "check_against_measurements": "This method missed its check: for six elements, differences between mean shifts were 0.32 V off, where 0.25 was allowed and predicting no change gives 0.44. That supports a large change's direction, and not its size. The other quantities are unchecked. Measured with Dy alone, in other stacks: about −0.25 V from a 1 nm cap, of which an unknown share reached the interface (Van Elshocht et al., Journal of Vacuum Science and Technology B 27, 209, 2009). No measured shift was compared for V.", "limits": "There is no silicon channel, gate metal or fixed charge, and the layer was put at the interface by hand. The potentials have no explicit long-range electrostatics. PET-MAD's energies favour large dipoles more than r²SCAN's do, so it probably exaggerates differences between layers. The slab's free faces can set its gap. The melt's height is fixed by an assumed volume for each oxide, which the added thickness mostly repeats.", "note": "This is one small glass. Its step scatters from glass to glass by 0.6 to 1.2 V, depending on the layer, so only the mean of many is a prediction. A state's shares are as our DFT code divides it among the atoms, and another division would give other shares.", "caution": "Some of these results are doubtful; see the notes after them.", "zero_of_the_shifts": "The blank only adds HfO₂ to HfO₂, which should shift nothing, yet its vacuum step lies 0.26 ± 0.05 V from that of the stack with no layer, for an unknown cause. So the zero of these shifts is unsure by about that much, and those from the blank were mostly more negative than the measured ones. This layer's mean shift is negative from the blank and positive from the stack with no layer, so the calculation doesn't show which way it moves a threshold.", "threshold_shift_of_all_cells_V": {"mean": -0.246, "standard_error": 0.07, "cells": 124, "mean_from_the_stack_with_no_layer": 0.017}, "r2SCAN": {"vacuum_step_hafnia_less_silica_eV": -0.545, "slab_gap_eV": 2.192, "highest_filled_state_shares": {"O": 0.94, "Si": 0.0, "Hf": 0.05, "V": 0.0, "Dy": 0.0}, "lowest_empty_state_shares": {"O": 0.27, "Si": 0.0, "Hf": 0.02, "V": 0.71, "Dy": 0.0}, "threshold_shift_V": -0.339, "largest_force_left_eV_per_angstrom": 0.119, "dopants": {"Dy": {"effective_coordination_number": 5.4, "oxygen_bond_angstrom": 2.264, "share_of_its_oxygens_on_Si": 0.08, "share_of_its_oxygens_on_Hf": 0.42}, "V": {"effective_coordination_number": 3.89, "oxygen_bond_angstrom": 1.721, "share_of_its_oxygens_on_Si": 0.0, "share_of_its_oxygens_on_Hf": 0.65}}, "Si_O_Si_bridges": 48, "oxygens_on_one_Si": 0, "O_O_bonds": 0}, "structure_from_the_learned_potentials": {"cell_angstrom": [10.5, 10.5, 30.0], "elements": "O Si O O O O Si O O O Si O O Si O O Si Si Si O O Si O O O Si Si O Si O O O Si O O Si Si O O Si O Si O Si O O O O Si Si O O Si O O Si O O Si O O O O O O O Si O O O Si O O O Hf O O O O O Hf O O Hf O O Hf O O O Hf O O O Hf O O O Hf O Hf O O O O O O O O O O O Hf O O Hf Hf Hf O O Hf O O Hf Hf Hf Hf Hf Hf Hf O O O Hf Hf Hf O O O O O O Hf O O V Dy V O O O V Dy V V O O O V O O O O O O O O O O O", "tags": "01001000101100110111010010110011010010011000100000010010000101110110111111221222111211221221211221211122211212222211212222212122211111112111121211111111111111111111111111", "positions_angstrom": [[7.891, 5.193, 6.464], [9.34, 1.8, 10.54], [6.822, 0.282, 8.193], [1.609, 0.13, 8.144], [1.877, 1.599, 10.44], [0.536, 1.276, 6.022], [8.693, 3.921, 7.128], [8.406, 7.182, 8.165], [3.524, 9.049, 12.084], [0.491, 7.145, 8.057], [8.824, 4.689, 10.24], [7.817, 1.714, 10.011], [2.058, 3.404, 5.514], [9.74, 7.282, 9.104], [9.694, 6.09, 10.249], [7.083, 8.944, 10.056], [4.563, 2.6, 8.402], [2.386, 8.028, 11.525], [3.304, 5.176, 11.609], [7.306, 5.028, 10.729], [5.439, 8.671, 7.897], [9.978, 9.36, 11.329], [3.94, 5.146, 5.375], [1.858, 6.798, 5.784], [3.05, 5.235, 10.01], [4.308, 0.776, 6.074], [6.055, 6.005, 11.08], [0.931, 8.742, 11.809], [6.03, 9.64, 9.047], [7.02, 7.79, 5.991], [6.057, 9.815, 12.307], [4.02, 1.167, 12.059], [7.302, 1.797, 8.46], [9.847, 8.734, 9.824], [4.41, 7.724, 5.629], [0.564, 7.515, 6.461], [7.122, 8.736, 11.67], [9.622, 7.086, 5.833], [4.414, 2.258, 5.325], [3.18, 2.249, 11.156], [8.664, 8.855, 12.17], [1.221, 1.483, 8.946], [6.127, 2.892, 8.5], [3.434, 6.524, 6.111], [4.896, 5.253, 11.953], [3.928, 3.719, 7.448], [5.436, 10.142, 5.716], [4.317, 1.161, 7.665], [8.194, 6.815, 6.584], [3.628, 3.622, 5.859], [8.135, 2.38, 7.176], [2.524, 6.506, 12.2], [0.884, 2.815, 6.443], [3.536, 6.479, 7.721], [10.141, 1.559, 9.161], [1.424, 10.497, 6.522], [8.848, 4.271, 8.688], [2.868, 0.084, 5.786], [5.616, 8.594, 6.28], [9.466, 3.381, 11.054], [0.703, 9.109, 6.203], [6.598, 7.24, 11.968], [2.934, 3.621, 12.091], [4.838, 10.196, 10.024], [10.112, 3.799, 6.354], [4.081, 2.694, 9.918], [3.669, 6.571, 9.295], [1.507, 2.741, 7.959], [5.245, 6.587, 9.775], [7.54, 4.208, 16.482], [4.604, 10.171, 11.643], [2.798, 7.8, 9.949], [7.231, 1.4, 16.779], [3.522, 8.72, 19.704], [9.934, 0.518, 23.146], [8.187, 9.902, 22.859], [9.904, 1.179, 21.023], [6.435, 9.58, 24.67], [8.186, 7.178, 22.667], [8.182, 1.928, 22.659], [3.664, 5.944, 16.97], [5.293, 0.621, 18.662], [3.129, 4.007, 16.275], [4.684, 8.432, 24.248], [9.815, 5.96, 21.014], [1.964, 1.813, 13.884], [1.183, 8.434, 24.251], [1.183, 4.655, 22.861], [8.594, 6.654, 16.447], [4.684, 9.902, 22.856], [8.183, 3.179, 24.245], [6.082, 3.114, 20.525], [8.185, 4.653, 22.859], [6.432, 5.804, 20.977], [6.76, 9.818, 19.331], [2.935, 1.887, 24.615], [2.939, 7.138, 24.624], [4.926, 6.063, 18.799], [6.434, 5.767, 23.15], [3.026, 0.74, 21.126], [1.623, 8.055, 15.718], [1.228, 0.086, 19.181], [4.682, 4.654, 22.86], [6.431, 7.139, 24.618], [6.433, 1.887, 24.613], [2.972, 5.994, 20.995], [0.791, 9.086, 17.285], [4.68, 7.179, 22.664], [6.455, 0.615, 20.976], [4.682, 1.928, 22.659], [9.93, 1.886, 24.618], [1.183, 9.903, 22.858], [2.934, 0.518, 23.144], [1.181, 7.181, 22.669], [8.261, 0.63, 19.08], [8.084, 1.996, 20.523], [8.185, 8.431, 24.25], [1.133, 5.594, 20.018], [2.933, 9.58, 24.671], [1.18, 1.93, 22.661], [4.682, 3.179, 24.245], [9.936, 9.578, 24.674], [9.931, 7.136, 24.627], [8.115, 6.961, 20.52], [9.933, 5.769, 23.153], [1.315, 1.651, 20.531], [1.182, 3.181, 24.247], [6.436, 0.516, 23.143], [2.933, 5.769, 23.152], [2.009, 3.236, 17.808], [8.709, 9.276, 16.696], [7.802, 6.006, 18.747], [8.582, 8.491, 19.189], [6.356, 4.611, 19.166], [4.558, 7.171, 20.47], [4.646, 1.702, 20.363], [6.433, 4.327, 24.673], [3.096, 2.35, 19.228], [2.032, 1.461, 16.59], [8.268, 3.538, 19.257], [1.009, 3.563, 20.031], [9.933, 4.326, 24.675], [9.267, 4.408, 17.662], [2.932, 4.327, 24.675], [5.463, 3.279, 17.88], [8.088, 8.024, 17.518], [10.042, 0.452, 17.528], [1.493, 0.753, 15.106], [10.481, 5.688, 18.368], [5.799, 3.773, 14.377], [9.827, 0.509, 11.432], [5.701, 1.69, 17.169], [3.756, 2.888, 14.574], [6.661, 4.92, 15.213], [1.936, 8.87, 18.818], [1.085, 7.785, 19.681], [0.01, 7.293, 14.62], [10.49, 2.783, 17.661], [9.388, 6.086, 15.026], [2.797, 7.796, 17.466], [10.346, 0.615, 15.312], [10.155, 4.747, 15.624], [6.482, 8.517, 17.684], [4.749, 1.432, 15.801], [6.37, 8.317, 20.573], [5.531, 5.932, 15.969], [2.778, 6.538, 15.306], [7.946, 5.631, 14.1], [2.437, 5.137, 18.399], [2.211, 9.667, 14.796]]}, "structure_after_r2SCAN": {"cell_angstrom": [10.5, 10.5, 30.0], "elements": "O Si O O O O Si O O O Si O O Si O O Si Si Si O O Si O O O Si Si O Si O O O Si O O Si Si O O Si O Si O Si O O O O Si Si O O Si O O Si O O Si O O O O O O O Si O O O Si O O O Hf O O O O O Hf O O Hf O O Hf O O O Hf O O O Hf O O O Hf O Hf O O O O O O O O O O O Hf O O Hf Hf Hf O O Hf O O Hf Hf Hf Hf Hf Hf Hf O O O Hf Hf Hf O O O O O O Hf O O V Dy V O O O V Dy V V O O O V O O O O O O O O O O O", "tags": "01001000101100110111010010110011010010011000100000010010000101110110111111221222111211221221211221211122211212222211212222212122211111112111121211111111111111111111111111", "positions_angstrom": [[7.891, 5.193, 6.464], [9.337, 1.8, 10.539], [6.822, 0.282, 8.193], [1.609, 0.13, 8.144], [1.883, 1.569, 10.425], [0.536, 1.276, 6.022], [8.693, 3.921, 7.128], [8.406, 7.182, 8.165], [3.51, 9.022, 12.063], [0.491, 7.145, 8.057], [8.812, 4.691, 10.239], [7.817, 1.718, 10.006], [2.058, 3.404, 5.514], [9.74, 7.282, 9.104], [9.685, 6.093, 10.246], [7.062, 8.924, 10.059], [4.563, 2.6, 8.402], [2.364, 7.99, 11.54], [3.273, 5.119, 11.661], [7.289, 5.014, 10.715], [5.439, 8.671, 7.897], [9.961, 9.35, 11.319], [3.94, 5.146, 5.375], [1.858, 6.798, 5.784], [3.035, 5.2, 10.046], [4.308, 0.776, 6.074], [6.027, 5.968, 11.098], [0.903, 8.705, 11.791], [6.03, 9.64, 9.047], [7.02, 7.79, 5.991], [6.033, 9.789, 12.296], [3.988, 1.125, 12.048], [7.302, 1.797, 8.46], [9.829, 8.741, 9.808], [4.41, 7.724, 5.629], [0.564, 7.515, 6.461], [7.104, 8.706, 11.674], [9.622, 7.086, 5.833], [4.414, 2.258, 5.325], [3.173, 2.236, 11.136], [8.647, 8.843, 12.154], [1.221, 1.483, 8.946], [6.127, 2.892, 8.5], [3.434, 6.524, 6.111], [4.876, 5.203, 11.968], [3.928, 3.719, 7.448], [5.436, 10.142, 5.716], [4.317, 1.161, 7.665], [8.194, 6.815, 6.584], [3.628, 3.622, 5.859], [8.135, 2.38, 7.176], [2.5, 6.476, 12.226], [0.884, 2.815, 6.443], [3.536, 6.479, 7.721], [10.14, 1.568, 9.159], [1.424, 10.497, 6.522], [8.848, 4.271, 8.688], [2.868, 0.084, 5.786], [5.616, 8.594, 6.28], [9.464, 3.383, 11.046], [0.703, 9.109, 6.203], [6.586, 7.208, 11.976], [2.847, 3.557, 12.068], [4.823, 10.192, 10.005], [10.112, 3.799, 6.354], [4.097, 2.673, 9.92], [3.643, 6.527, 9.311], [1.507, 2.741, 7.959], [5.22, 6.552, 9.789], [7.324, 2.881, 16.033], [4.589, 10.131, 11.616], [2.769, 7.756, 9.96], [7.129, 0.129, 16.665], [3.158, 7.496, 19.535], [9.554, -0.752, 22.955], [7.806, 8.632, 22.668], [9.546, -0.06, 20.829], [6.054, 8.31, 24.479], [7.805, 5.908, 22.476], [7.801, 0.658, 22.468], [3.412, 4.798, 16.797], [5.013, -0.585, 18.405], [2.908, 2.904, 16.174], [4.303, 7.162, 24.057], [9.45, 4.707, 20.816], [1.743, 0.73, 13.649], [0.802, 7.164, 24.06], [0.802, 3.385, 22.67], [8.368, 5.335, 16.356], [4.303, 8.633, 22.665], [7.802, 1.909, 24.054], [5.718, 1.82, 20.339], [7.804, 3.383, 22.668], [6.069, 4.535, 20.813], [6.39, 8.531, 19.101], [2.554, 0.617, 24.424], [2.558, 5.868, 24.433], [4.584, 4.824, 18.651], [6.053, 4.497, 22.959], [2.638, -0.498, 20.92], [1.427, 6.934, 15.474], [0.875, -1.128, 18.95], [4.301, 3.385, 22.669], [6.05, 5.869, 24.427], [6.052, 0.617, 24.422], [2.607, 4.748, 20.812], [0.508, 7.924, 17.021], [4.299, 5.909, 22.473], [6.07, -0.686, 20.774], [4.301, 0.658, 22.468], [9.55, 0.616, 24.427], [0.802, 8.634, 22.667], [2.553, -0.752, 22.953], [0.8, 5.911, 22.478], [7.929, -0.715, 18.934], [7.705, 0.688, 20.329], [7.804, 7.161, 24.059], [0.778, 4.372, 19.837], [2.552, 8.31, 24.48], [0.8, 0.661, 22.47], [4.302, 1.909, 24.054], [9.555, 8.308, 24.483], [9.55, 5.866, 24.436], [7.743, 5.678, 20.323], [9.552, 4.499, 22.962], [0.937, 0.415, 20.33], [0.801, 1.912, 24.056], [6.055, -0.754, 22.952], [2.552, 4.5, 22.961], [1.706, 2.108, 17.655], [8.408, 7.987, 16.447], [7.445, 4.67, 18.577], [8.238, 7.182, 18.96], [5.989, 3.354, 19.035], [4.181, 5.934, 20.305], [4.286, 0.408, 20.172], [6.052, 3.058, 24.482], [2.837, 1.163, 19.0], [1.957, 0.441, 16.271], [7.9, 2.205, 19.03], [0.744, 2.337, 19.838], [9.552, 3.057, 24.484], [8.899, 3.078, 17.442], [2.551, 3.058, 24.484], [5.307, 2.062, 17.592], [7.766, 6.76, 17.294], [9.647, -0.782, 17.296], [1.288, -0.33, 14.881], [10.13, 4.296, 18.187], [5.44, 2.789, 14.04], [9.812, 0.498, 11.419], [5.567, 0.469, 16.949], [3.522, 1.739, 14.513], [6.398, 3.792, 14.952], [1.595, 7.666, 18.595], [0.718, 6.556, 19.404], [-0.228, 6.125, 14.5], [10.204, 1.491, 17.471], [9.161, 4.892, 14.872], [2.514, 6.662, 17.26], [10.143, -0.452, 15.138], [9.923, 3.523, 15.389], [6.15, 7.266, 17.445], [4.698, 0.261, 15.522], [6.011, 7.038, 20.35], [5.351, 4.744, 15.897], [2.616, 5.43, 15.089], [7.699, 4.6, 13.912], [2.098, 4.021, 18.209], [2.008, 8.58, 14.58]]}, "notes_on_the_results": {"known_limit": "Where our DFT code holds a lanthanide's 4f shell in the core, it uses pslibrary's PAW files with an added f projector. That projector was set by agreement with VASP, so a repeat in VASP isn't wholly independent. "}, "run_times": ["melt and quench of 2 cells with the learned potential PET-MAD, 64 runs (170 atoms): 2,067 to 5,485 s each on 4 vCPUs (AMD EPYC, Intel Xeon).", "r²SCAN relaxation in our DFT code, 127 runs (170 atoms): 118 to 1,572 s each on 16 vCPUs (AMD EPYC, Intel Xeon).", "HSE06 single point in our DFT code, 4 runs (170 atoms): 917 to 1,765 s each on 16 vCPUs (AMD EPYC, Intel Xeon)."]}